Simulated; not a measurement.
{"formula": "AgTaS3", "space_group": "Cmcm", "property": "point defect", "of": {"defect": "Ag vacancy"}, "method": {"name": "r²SCAN supercell at one k-point, searched from several starting structures in PBEsol, corrected for its size, and set against HSE06's band edges", "program": "VASP 6.6.1, with our DFT code for the band edges and the permittivity, and pydefect 0.10.1 for the correction", "known_error": "This sort of defect wasn't checked systematically, but donors' levels deeper than 0.1 eV were 0.4 eV from measured ones on average, and anion vacancies' 0.6 eV; formation energies were 0.5 eV off for Schottky and Frenkel pairs, nearly all in halides, and a like calculation of neutral oxygen vacancies was 0.8 eV off; those tests had no host whose gap r²SCAN closes."}, "notes": ["Charges from +1 to −1 were calculated, in a supercell of 50 atoms whose images lie 10.3 Å apart. There, at one mean-value k-point, away from Γ, VASP relaxed nine defect structures with PBEsol, and then, with r²SCAN, the best at each charge that the defect held. A relaxation stops, often at its first step in the second functional, once it is predicted to gain under 4 meV more in the first or 8 meV in the second, and that gain is counted. One that runs out of steps may have up to 50 meV left. The size correction (after Kumagai and Oba) uses a static permittivity of 12 to 20 by axis, from our DFT code's perturbation theory with r²SCAN. That functional gives this crystal next to no gap, so the permittivity is a rough one, from a coarse k-mesh that avoids the points of high symmetry, and with the response to a field in HSE06.", "The values leave out spin–orbit coupling.", "The remaining notes are on the crystal's structure and ground state.", "A real form can lie above another if it is made at high pressure or temperature. DFT can also misrank two forms, as r²SCAN puts rutile above anatase, and hcp Co above bcc.", "r²SCAN puts Cu's and Ag's filled d levels too high, so such a compound's gap is typically 0.6 to 1.1 eV too narrow, and can close."], "caution": "Some of these results are doubtful; see the notes after them.", "structure": {"cell": {"a": 3.387, "b": 14.139, "c": 7.781}, "sites": [["Ag", "4a", 0, 0, 0], ["Ta", "4c", 0, 0.2627, 0.25], ["S", "4c", 0, 0.8962, 0.25], ["S", "8f", 0, 0.3266, 0.5707]], "relaxed_in": "r²SCAN", "starting_structure": "a measured one from the Crystallography Open Database"}, "values": {"host_band_gap_eV": 0.39, "stable_charges": [0, -1], "transition_levels": [{"charges": "0/-1", "above_valence_band_eV": 0.02, "below_conduction_band_eV": 0.36, "kind": "shallow acceptor"}], "formation_energy_with_fermi_level_at_valence_band_top_eV": {"0": 0.41, "-1": 0.43}, "formation_energy_with_fermi_level_in_mid_gap_eV": 0.24, "growth_for_these_energies": {"favours_the_defect": "most", "chemical_potentials_from_elements_at_0_K_eV": {"Ag": -0.21}, "in_equilibrium_with": ["solid TaS₃", "solid AgTa₄S₈ (structure by analogy)", "solid Ag₃TaS₄ (structure by analogy)"]}}, "ground_state": {"method": "r²SCAN", "program": "our DFT code", "energy_above_hull_meV_per_atom": 11, "magnetic_order": "none"}, "notes_on_the_results": {"notes": ["Aligned by the mean electrostatic potential, HSE06's valence-band top lies 0.32 eV below r²SCAN's, and its conduction-band bottom 0.07 eV above r²SCAN's, whose gap is 0.00 eV with the supercell's settings. Since its bands meet or nearly do, r²SCAN's edges needn't be the same states as HSE06's, so whatever rests on them is rough. Unless it is said below, a deep level stays put while those edges move, so its depth changes by that edge's shift.", "The level (0/−1) is shallow: no deeper state of its hole was found by a search that began in PBEsol, and a hydrogen-like model with a calculated band mass of 0.42 free-electron masses binds it by roughly 0.024 eV.", "At a charge of −1, its 2 nearest S (at first 2.44 Å away) move about 0.05 Å inwards.", "With the Fermi level at the valence-band top, the formation energy is 3.09 eV at a charge of +1. By these runs that charge is never stable, and in a larger cell the defect may not keep it.", "With so narrow a gap in r²SCAN the bands are far from parabolic, so the band mass is rough, and so is a shallow level's depth.", "The remaining notes are on the crystal's structure and ground state.", "The crystal lies 11 meV per atom above another structure of this formula, one from our own calculations in space group P-1."]}, "run_times": {"this_property": ["Our DFT code, r²SCAN single point (10 atoms, 60 k-points): 10 s on 4 vCPUs (Intel Xeon).", "Our DFT code, HSE06 single point with band energies, 2 runs (10 atoms, 80 k-points): 31 s (bands at 1 k-point) and 58 s (bands at 6 k-points) on 16 vCPUs (AMD EPYC).", "Our DFT code, HSE06 single point (10 atoms, 80 k-points): 23 s on 16 vCPUs (AMD EPYC).", "Our DFT code, r²SCAN single point with band energies (10 atoms, 108 k-points, bands at 4 k-points): 14 s on 4 vCPUs (Intel Xeon).", "Our DFT code, r²SCAN DFPT permittivity and Born charges with their ground state, stopped by an error (10 atoms, 60 k-points): 53 s on 16 vCPUs (AMD EPYC).", "Our DFT code, HSE06 DFPT permittivity and Born charges with their ground state (10 atoms, 60 k-points): 7.6 min on 32 vCPUs (AMD EPYC).", "Our DFT code, r²SCAN DFPT Γ-point phonons with their ground state (10 atoms, 60 k-points): 8.9 min on 16 vCPUs (Intel Xeon).", "pydefect, finite-size charge corrections, 8 runs: 2 to 3 s each on 4 vCPUs (AMD EPYC), summing to 20 s.", "Its runs, timed or not, include those on the perfect crystal, and any on an element, but not those behind its hull of competing phases."]}}